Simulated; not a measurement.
{"formula": "Cd4ZnO5", "space_group": "R3m", "property": "shifts of the vibrations at Γ with pressure", "method": {"name": "harmonic modes at Γ, from force constants by perturbation theory in r²SCAN, in cells with 1% less and more volume, with the shape and atoms relaxed", "program": "The DFT code, with our own scripts for the modes and their slopes", "known_error": "In our tests on 14 insulators without moments, half of 62 measured slopes, all under 10 cm⁻¹ per GPa, were met within 0.4, and nine in ten within 1.1."}, "notes": ["A Grüneisen parameter is −d ln ν/d ln V, and a slope is that times the frequency over the bulk modulus, both at zero pressure and 0 K.", "Under 50 cm⁻¹ neither a Grüneisen parameter nor a slope counts as a value, since a small error in the forces can change them much.", "In our tests, two codes' Grüneisen parameters differed by up to 0.15 for lines above 170 cm⁻¹, and mostly by up to 0.4 for those from 90 to 150, and none under 90 was compared. For a line near 90 cm⁻¹ that pressure softens fast, they were −5.9 and −4.4.", "Polar modes are taken at their transverse frequencies.", "The remaining notes are on the crystal's structure and ground state.", "The gap of an oxide of Zn, Cd, In or tetravalent Sn in r²SCAN is often half the real one."], "values": {"highest_mode_slope_cm-1_per_GPa": 6.8, "highest_mode_gruneisen_parameter": 1.35, "least_gruneisen_parameter_of_modes_from_50_cm-1": -2.1, "modes": [{"frequency_cm-1": 26, "symmetry": "E", "allowed_in": "Raman and infrared", "gruneisen_parameter": null, "slope_cm-1_per_GPa": null, "kinetic_energy_and_motion": "Cd 74%"}, {"frequency_cm-1": 28, "symmetry": "E", "allowed_in": "Raman and infrared", "gruneisen_parameter": null, "slope_cm-1_per_GPa": null, "kinetic_energy_and_motion": "Cd 89%"}, {"frequency_cm-1": 37, "symmetry": "E", "allowed_in": "Raman and infrared", "gruneisen_parameter": null, "slope_cm-1_per_GPa": null, "kinetic_energy_and_motion": "Cd 87%"}, {"frequency_cm-1": 65, "symmetry": "E", "allowed_in": "Raman and infrared", "gruneisen_parameter": -2.1, "slope_cm-1_per_GPa": -1.3, "kinetic_energy_and_motion": "Zn 58%, Cd 30%"}, {"frequency_cm-1": 112, "symmetry": "A1", "allowed_in": "Raman and infrared", "gruneisen_parameter": 1.2, "slope_cm-1_per_GPa": 1.3, "kinetic_energy_and_motion": "Cd 91%"}, {"frequency_cm-1": 122, "symmetry": "A1", "allowed_in": "Raman and infrared", "gruneisen_parameter": 1.4, "slope_cm-1_per_GPa": 1.6, "kinetic_energy_and_motion": "Cd 69%, Zn 21%"}, {"frequency_cm-1": 181, "symmetry": "A1", "allowed_in": "Raman and infrared", "gruneisen_parameter": 1.33, "slope_cm-1_per_GPa": 2.2, "kinetic_energy_and_motion": "Cd 98%"}, {"frequency_cm-1": 205, "symmetry": "A1", "allowed_in": "Raman and infrared", "gruneisen_parameter": 1.13, "slope_cm-1_per_GPa": 2.1, "kinetic_energy_and_motion": "Zn 53%, Cd 41%"}, {"frequency_cm-1": 262, "symmetry": "E", "allowed_in": "Raman and infrared", "gruneisen_parameter": 3.85, "slope_cm-1_per_GPa": 9.2, "kinetic_energy_and_motion": "O 84%, Zn 15%; stretches Zn–O"}, {"frequency_cm-1": 352, "symmetry": "E", "allowed_in": "Raman and infrared", "gruneisen_parameter": 1.52, "slope_cm-1_per_GPa": 4.9, "kinetic_energy_and_motion": "O 88%"}, {"frequency_cm-1": 362, "symmetry": "E", "allowed_in": "Raman and infrared", "gruneisen_parameter": 1.52, "slope_cm-1_per_GPa": 5.0, "kinetic_energy_and_motion": "O 89%"}, {"frequency_cm-1": 373, "symmetry": "A1", "allowed_in": "Raman and infrared", "gruneisen_parameter": 2.15, "slope_cm-1_per_GPa": 7.3, "kinetic_energy_and_motion": "O 86%"}, {"frequency_cm-1": 374, "symmetry": "E", "allowed_in": "Raman and infrared", "gruneisen_parameter": 1.53, "slope_cm-1_per_GPa": 5.2, "kinetic_energy_and_motion": "O 89%"}, {"frequency_cm-1": 386, "symmetry": "E", "allowed_in": "Raman and infrared", "gruneisen_parameter": 1.45, "slope_cm-1_per_GPa": 5.1, "kinetic_energy_and_motion": "O 90%"}, {"frequency_cm-1": 484, "symmetry": "A1", "allowed_in": "Raman and infrared", "gruneisen_parameter": 1.32, "slope_cm-1_per_GPa": 5.8, "kinetic_energy_and_motion": "O 93%"}, {"frequency_cm-1": 498, "symmetry": "A1", "allowed_in": "Raman and infrared", "gruneisen_parameter": 1.59, "slope_cm-1_per_GPa": 7.2, "kinetic_energy_and_motion": "O 93%"}, {"frequency_cm-1": 499, "symmetry": "A1", "allowed_in": "Raman and infrared", "gruneisen_parameter": 1.6, "slope_cm-1_per_GPa": 7.3, "kinetic_energy_and_motion": "O 97%"}, {"frequency_cm-1": 551, "symmetry": "A1", "allowed_in": "Raman and infrared", "gruneisen_parameter": 1.35, "slope_cm-1_per_GPa": 6.8, "kinetic_energy_and_motion": "O 91%; stretches Zn–O"}], "bulk_modulus_GPa": 109, "percent_change_of_axes_for_1_percent_of_volume": {"a": 0.41, "c": 0.18}}, "structure": {"cell": {"a": 3.489, "c": 43.648}, "sites": [["Cd", "3a", 0, 0, 0], ["Cd", "3a", 0, 0, 0.1951], ["Cd", "3a", 0, 0, 0.4025], ["Cd", "3a", 0, 0, 0.5975], ["Zn", "3a", 0, 0, 0.7985], ["O", "3a", 0, 0, 0.0499], ["O", "3a", 0, 0, 0.245], ["O", "3a", 0, 0, 0.4529], ["O", "3a", 0, 0, 0.6475], ["O", "3a", 0, 0, 0.8428]], "relaxed_in": "r²SCAN", "starting_structure": "a calculated one from the Alexandria database"}, "ground_state": {"method": "r²SCAN", "program": "dft", "energy_above_hull_meV_per_atom": 110, "magnetic_order": "none"}, "notes_on_the_results": {"notes": ["A separate calculation of its harmonic spectrum, by frozen waves, found no imaginary mode at its own wavevectors."]}, "run_times": {"this_property": ["r²SCAN relaxation in a fixed cell, 5 runs (10 atoms, 242 k-points): from 6 s (1 step) to 12 s (5 steps) on 16 vCPUs (AMD EPYC), summing to 44 s.", "r²SCAN DFPT Γ-point phonons with their ground state, 4 runs (10 atoms): from 30 s (242 k-points) to 1.9 min (1,323 k-points) on 16 vCPUs (AMD EPYC), summing to 5.7 min.", "Together these used 1.7 vCPU-hours."]}}